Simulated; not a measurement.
{"material": "amorphous SiO₂/largely crystalline HfO₂ with an oxide layer of 75% Be and 25% Ta", "family": "dipole layers between amorphous silica and largely crystalline hafnia", "design": {"dopant": "Be", "codopant": "Ta", "share": 25}, "added_cations_1e14_per_cm2": {"Be": 5.44, "Ta": 1.81}, "method": "Learned potentials made this structure. NEP89 quenched the two films, and PET-MAD relaxed them, and then, with every mass set to 25 u, melted the middle of the stack at 5000 K, held it at 3200 K for 4.5 ps, cooled it to 1400 K in 9 ps and then to 100 K, and relaxed it. r²SCAN at 500 eV (PAW, Γ point, dipole correction) then relaxed it for up to 12 steps, towards 0.12 eV/Å. Atoms tagged 0 stayed where the potentials put them, and those tagged 2 moved as one body. The undoped stacks' and crystalline oxides' values were calculated beforehand in the DFT code, with the same PAW files. A threshold shift is the vacuum step of a blank, which is the same stack with a layer of HfO₂, less this stack's.", "check_against_measurements": "This method missed its check: for six elements, differences between mean shifts were 0.32 V off, where 0.25 was allowed and predicting no change gives 0.44. That supports a large change's direction, and not its size. The other quantities are unchecked. No measured shift was compared for Be.", "limits": "There is no silicon channel, gate metal or fixed charge, and the layer was put at the interface by hand. The potentials have no explicit long-range electrostatics. PET-MAD's energies favour large dipoles more than r²SCAN's do, so it probably exaggerates differences between layers. The slab's free faces can set its gap. The melt's height is fixed by an assumed volume for each oxide, which the added thickness mostly repeats.", "note": "This is one small glass. Its step scatters from glass to glass by 0.6 to 1.2 V, depending on the layer, so only the mean of many is a prediction. A state's shares are as the DFT code divides it among the atoms, and another division would give other shares.", "zero_of_the_shifts": "The blank only adds HfO₂ to HfO₂, which should shift nothing, yet its vacuum step lies 0.26 ± 0.05 V from that of the stack with no layer, for an unknown cause. So the zero of these shifts is unsure by about that much, and those from the blank were mostly more negative than the measured ones.", "threshold_shift_of_all_cells_V": {"mean": 0.172, "standard_error": 0.075, "cells": 128, "mean_from_the_stack_with_no_layer": 0.437}, "r2SCAN": {"vacuum_step_hafnia_less_silica_eV": -3.73, "slab_gap_eV": 2.536, "highest_filled_state_shares": {"Si": 0.03, "O": 0.95, "Hf": 0.0, "Be": 0.02, "Ta": 0.0}, "lowest_empty_state_shares": {"Si": 0.0, "O": 0.4, "Hf": 0.6, "Be": 0.0, "Ta": 0.0}, "threshold_shift_V": 2.25, "largest_force_left_eV_per_angstrom": 0.102, "dopants": {"Be": {"effective_coordination_number": 2.92, "oxygen_bond_angstrom": 1.55, "share_of_its_oxygens_on_Si": 0.53, "share_of_its_oxygens_on_Hf": 0.4}, "Ta": {"effective_coordination_number": 4.35, "oxygen_bond_angstrom": 1.905, "share_of_its_oxygens_on_Si": 0.5, "share_of_its_oxygens_on_Hf": 0.4}}, "Si_O_Si_bridges": 39, "oxygens_on_one_Si": 18, "O_O_bonds": 0}, "structure_from_the_learned_potentials": {"cell_angstrom": [10.5, 10.5, 28.0], "elements": "Si O Si O O O O O O Si O O Si O O O Si O O O Si O O O Si O O O O O Si O Si Si Si Si Si Si O O O O O Si Si O O O Si O O Si O Si Si O O Si O Si O O O O Si O O O O O Si O O Hf O O O O O O O O Hf Hf O Hf O O Hf O O O O O O O O O Hf Hf Hf Hf Hf Hf Hf O Hf O O O O O Hf Hf Hf Hf O O O Hf O O O Hf O O O Hf O O O O O Hf Hf O O O O Hf O Hf O O Be O Ta Be Be O O O Ta O Be Be O O O O O O Be", "tags": "0010100110000100011111110000010100001110001101101101011001100100011011102112212211121121212121122212121112211112112122112222112222121221121212211111111111111111111", "positions_angstrom": [[4.132, 8.754, 5.875], [2.688, 8.373, 5.173], [7.309, 1.346, 13.238], [7.721, 10.191, 6.236], [8.84, 6.49, 14.326], [3.812, 10.216, 6.483], [1.936, 1.716, 5.993], [5.072, 1.721, 10.003], [4.102, 4.008, 10.532], [5.612, 3.394, 6.587], [0.353, 2.418, 8.083], [10.269, 0.332, 6.589], [8.254, 7.881, 8.41], [9.309, 3.095, 10.215], [8.756, 3.938, 7.845], [3.432, 5.638, 8.293], [9.342, 2.672, 8.676], [2.808, 3.101, 12.833], [1.41, 4.358, 11.138], [5.935, 2.033, 16.022], [3.454, 8.84, 11.033], [6.774, 3.744, 10.606], [1.673, 6.328, 12.791], [1.317, 6.509, 9.898], [0.407, 1.832, 6.545], [3.043, 1.366, 8.262], [9.001, 9.326, 8.393], [4.945, 4.82, 6.163], [0.233, 7.231, 5.494], [9.888, 8.96, 11.3], [9.237, 6.753, 5.933], [3.558, 7.636, 9.92], [8.638, 3.799, 6.218], [2.546, 6.866, 8.918], [3.883, 5.871, 6.738], [1.753, 7.31, 6.02], [0.954, 5.922, 11.365], [8.972, 7.676, 11.294], [3.669, 10.094, 10.03], [9.83, 2.774, 5.717], [2.514, 5.866, 5.843], [5.71, 3.415, 8.191], [7.965, 1.705, 11.823], [2.717, 3.421, 11.218], [7.04, 8.724, 6.017], [7.835, 7.884, 12.49], [4.669, 9.29, 14.735], [8.46, 1.379, 8.198], [5.44, 3.289, 9.82], [6.408, 2.664, 13.579], [4.424, 7.41, 6.763], [8.101, 7.894, 14.071], [5.634, 8.903, 5.213], [5.912, 3.264, 14.969], [8.159, 3.268, 11.369], [9.16, 6.843, 7.556], [8.917, 5.226, 5.505], [3.577, 1.127, 9.755], [8.091, 7.431, 9.935], [3.354, 1.25, 6.694], [6.888, 8.104, 7.538], [9.887, 6.323, 11.539], [7.098, 3.296, 5.921], [4.581, 2.198, 6.182], [8.854, 0.055, 7.348], [2.476, 1.937, 10.636], [8.553, 1.286, 14.372], [1.863, 7.658, 7.64], [4.628, 8.829, 12.129], [6.677, 4.594, 15.468], [3.257, 9.887, 15.21], [8.114, 7.74, 5.27], [9.142, 1.452, 22.773], [6.801, 1.296, 17.589], [2.957, 2.643, 16.858], [6.333, 1.45, 22.823], [9.143, 4.954, 22.77], [0.131, 8.399, 18.598], [1.403, 3.201, 21.011], [3.898, 8.45, 22.774], [2.977, 10.12, 16.895], [0.396, 10.482, 13.198], [1.505, 8.337, 17.063], [10.437, 10.199, 22.4], [7.819, 3.176, 17.532], [3.818, 3.178, 18.607], [3.893, 1.457, 22.769], [5.82, 6.986, 17.786], [7.77, 1.452, 21.3], [5.177, 1.61, 18.765], [3.934, 6.7, 20.814], [0.8, 1.937, 15.203], [9.149, 8.453, 22.773], [0.292, 10.261, 16.691], [0.461, 6.943, 16.064], [3.89, 4.954, 22.774], [6.332, 4.95, 22.824], [3.928, 3.208, 20.814], [6.936, 5.072, 17.356], [5.187, 6.701, 22.4], [7.086, 8.414, 17.161], [2.522, 4.952, 21.298], [9.459, 3.307, 18.728], [9.504, 6.636, 18.795], [3.966, 6.49, 18.59], [6.653, 3.201, 21.01], [10.44, 6.701, 22.395], [8.417, 6.614, 17.017], [2.103, 8.723, 15.051], [8.031, 1.281, 19.235], [8.043, 8.453, 19.056], [9.179, 3.2, 20.816], [2.229, 6.437, 14.661], [1.311, 1.511, 17.294], [7.77, 4.952, 21.299], [4.029, 10.302, 18.709], [9.182, 10.2, 20.816], [1.084, 4.952, 22.821], [7.982, 5.09, 19.184], [9.419, 10.177, 18.687], [1.083, 1.45, 22.827], [6.339, 8.453, 22.825], [6.656, 10.2, 21.008], [5.183, 3.202, 22.398], [9.059, 9.074, 14.693], [6.745, 7.923, 15.071], [6.658, 6.702, 21.013], [5.19, 10.2, 22.398], [1.406, 10.202, 21.011], [3.933, 10.198, 20.817], [8.141, 10.26, 17.101], [9.183, 6.703, 20.813], [0.002, 1.382, 18.856], [2.526, 8.452, 21.3], [2.519, 1.452, 21.3], [2.643, 1.353, 19.082], [2.838, 4.903, 19.19], [1.409, 6.703, 21.006], [0.013, 5.034, 18.912], [10.433, 3.2, 22.4], [5.699, 9.808, 17.719], [7.775, 8.452, 21.301], [1.09, 8.45, 22.823], [9.646, 4.563, 15.243], [0.314, 3.714, 15.682], [8.582, 4.175, 12.612], [2.738, 2.799, 14.644], [5.276, 9.674, 13.159], [0.646, 9.472, 11.935], [5.122, 4.612, 18.115], [1.743, 4.413, 15.104], [3.126, 0.868, 14.605], [10.051, 0.244, 14.728], [0.269, 3.201, 17.197], [8.913, 4.911, 13.884], [5.13, 7.77, 14.706], [2.027, 8.983, 11.716], [6.496, 0.006, 13.294], [4.12, 6.684, 14.575], [4.358, 3.676, 14.853], [2.87, 6.856, 17.018], [3.055, 8.467, 19.05], [9.623, 6.116, 15.643]]}, "structure_after_r2SCAN": {"cell_angstrom": [10.5, 10.5, 28.0], "elements": "Si O Si O O O O O O Si O O Si O O O Si O O O Si O O O Si O O O O O Si O Si Si Si Si Si Si O O O O O Si Si O O O Si O O Si O Si Si O O Si O Si O O O O Si O O O O O Si O O Hf O O O O O O O O Hf Hf O Hf O O Hf O O O O O O O O O Hf Hf Hf Hf Hf Hf Hf O Hf O O O O O Hf Hf Hf Hf O O O Hf O O O Hf O O O Hf O O O O O Hf Hf O O O O Hf O Hf O O Be O Ta Be Be O O O Ta O Be Be O O O O O O Be", "tags": "0010100110000100011111110000010100001110001101101101011001100100011011102112212211121121212121122212121112211112112122112222112222121221121212211111111111111111111", "positions_angstrom": [[4.132, 8.754, 5.875], [2.688, 8.373, 5.173], [7.327, 0.994, 13.125], [7.721, 10.191, 6.236], [8.848, 6.115, 14.267], [3.812, 10.216, 6.483], [1.936, 1.716, 5.993], [5.105, 1.589, 9.935], [4.095, 3.847, 10.523], [5.612, 3.394, 6.587], [0.353, 2.418, 8.083], [10.269, 0.332, 6.589], [8.254, 7.881, 8.41], [9.305, 2.994, 10.238], [8.756, 3.938, 7.845], [3.432, 5.638, 8.293], [9.342, 2.672, 8.676], [2.723, 2.924, 12.782], [1.407, 4.161, 10.982], [5.895, 1.586, 15.896], [3.522, 8.725, 11.014], [6.757, 3.549, 10.641], [1.523, 6.047, 12.737], [1.324, 6.452, 9.9], [0.407, 1.832, 6.545], [3.043, 1.366, 8.262], [9.001, 9.326, 8.393], [4.945, 4.82, 6.163], [0.233, 7.231, 5.494], [9.973, 8.554, 11.318], [9.237, 6.753, 5.933], [3.597, 7.532, 9.925], [8.638, 3.799, 6.218], [2.546, 6.866, 8.918], [3.883, 5.871, 6.738], [1.753, 7.31, 6.02], [0.888, 5.686, 11.248], [8.955, 7.356, 11.223], [3.705, 9.964, 9.994], [9.83, 2.774, 5.717], [2.514, 5.866, 5.843], [5.71, 3.415, 8.191], [7.963, 1.407, 11.718], [2.708, 3.239, 11.147], [7.04, 8.724, 6.017], [7.813, 7.512, 12.416], [4.639, 8.892, 14.651], [8.46, 1.379, 8.198], [5.441, 3.168, 9.785], [6.294, 2.221, 13.437], [4.424, 7.41, 6.763], [8.076, 7.496, 13.98], [5.634, 8.903, 5.213], [5.835, 2.816, 14.838], [8.129, 3.01, 11.356], [9.16, 6.843, 7.556], [8.917, 5.226, 5.505], [3.611, 0.995, 9.706], [8.044, 7.33, 9.89], [3.354, 1.25, 6.694], [6.888, 8.104, 7.538], [9.785, 5.939, 11.373], [7.098, 3.296, 5.921], [4.581, 2.198, 6.182], [8.854, 0.055, 7.348], [2.515, 1.727, 10.655], [8.544, 0.976, 14.294], [1.863, 7.658, 7.64], [4.722, 8.621, 12.064], [6.642, 4.126, 15.328], [3.201, 9.485, 15.063], [8.114, 7.74, 5.27], [9.115, 0.952, 22.626], [6.765, 0.822, 17.44], [2.926, 2.185, 16.749], [6.306, 0.95, 22.676], [9.116, 4.454, 22.624], [0.12, 7.944, 18.538], [1.376, 2.701, 20.865], [3.871, 7.951, 22.627], [2.952, 9.718, 16.76], [0.33, 10.12, 13.166], [1.498, 7.905, 16.999], [10.41, 9.699, 22.253], [7.783, 2.692, 17.402], [3.808, 2.706, 18.459], [3.866, 0.957, 22.622], [5.79, 6.514, 17.656], [7.743, 0.952, 21.153], [5.145, 1.128, 18.624], [3.907, 6.2, 20.667], [0.779, 1.483, 15.152], [9.122, 7.953, 22.627], [0.254, 9.798, 16.642], [0.4, 6.531, 16.072], [3.863, 4.454, 22.628], [6.305, 4.45, 22.678], [3.901, 2.708, 20.667], [6.917, 4.598, 17.202], [5.16, 6.201, 22.253], [7.038, 7.95, 17.016], [2.495, 4.452, 21.151], [9.417, 2.839, 18.599], [9.491, 6.184, 18.645], [3.94, 5.999, 18.42], [6.626, 2.702, 20.864], [10.413, 6.201, 22.249], [8.365, 6.176, 16.895], [2.064, 8.291, 14.966], [7.987, 0.793, 19.097], [8.013, 7.976, 18.92], [9.152, 2.7, 20.67], [2.188, 6.05, 14.558], [1.284, 1.056, 17.201], [7.743, 4.452, 21.153], [4.004, 9.837, 18.559], [9.155, 9.7, 20.669], [1.056, 4.452, 22.674], [7.949, 4.605, 19.04], [9.395, 9.707, 18.543], [1.056, 0.95, 22.68], [6.312, 7.953, 22.679], [6.629, 9.7, 20.861], [5.156, 2.702, 22.251], [8.994, 8.681, 14.643], [6.688, 7.475, 14.943], [6.631, 6.203, 20.866], [5.163, 9.7, 22.251], [1.379, 9.702, 20.865], [3.906, 9.698, 20.67], [8.108, 9.797, 16.959], [9.156, 6.203, 20.667], [-0.035, 0.916, 18.756], [2.498, 7.952, 21.153], [2.492, 0.952, 21.154], [2.614, 0.878, 18.965], [2.818, 4.417, 19.048], [1.382, 6.203, 20.859], [-0.033, 4.571, 18.824], [10.406, 2.7, 22.253], [5.666, 9.332, 17.599], [7.748, 7.952, 21.154], [1.063, 7.95, 22.676], [9.556, 4.184, 15.309], [0.282, 3.386, 15.675], [8.525, 3.795, 12.684], [2.651, 2.407, 14.533], [5.342, 9.37, 13.152], [0.696, 9.157, 11.914], [5.097, 4.137, 17.946], [1.664, 4.014, 15.069], [3.072, 0.461, 14.44], [9.977, -0.143, 14.675], [0.267, 2.757, 17.133], [8.842, 4.526, 13.931], [5.085, 7.36, 14.52], [2.137, 8.863, 11.784], [6.617, -0.398, 13.288], [4.07, 6.277, 14.399], [4.288, 3.244, 14.802], [2.86, 6.398, 16.862], [3.011, 7.985, 18.898], [9.566, 5.748, 15.618]]}, "run_times": ["melt and quench of 2 cells with the learned potential PET-MAD, 64 runs (163 atoms): 3,108 to 7,064 s each on 4 vCPUs (AMD EPYC).", "r²SCAN relaxation, 128 runs (163 atoms): 104 to 1,560 s each on 16 vCPUs (AMD EPYC, Intel Xeon).", "HSE06 single point, 4 runs (163 atoms): 369 to 661 s each on 16 vCPUs (AMD EPYC, Intel Xeon)."]}